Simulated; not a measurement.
{"formula": "K3Pb2PaTe6", "space_group": "C2/m", "property": "electric field gradients and quadrupole couplings", "method": {"name": "r²SCAN+rVV10", "program": "dft", "known_error": "In our tests on 74 crystals, 83 quadrupole couplings of various elements lay typically 10% from the measured ones, and within 25% four times in five, though small ones can be far off."}, "notes": ["The gradients are for atoms at rest. Vzz is the tensor's principal value of largest size. A coupling is the size of eQVzz/h, for the isotope's tabulated quadrupole moment Q (Stone, IAEA, INDC(NDS)-0833, 2021). A site's number counts its element's sites in the structure's order. The gradients are calculated with harder PAW data than usual, which can change the gradients at elements other than Pa by about a tenth.", "Spin–orbit coupling is left out, which can move the gradients at and beside Pb, Pa and Te. In our tests it moved some heavy elements' by next to nothing, and Bi's in Bi₂Se₃ by over half.", "The remaining notes are on the crystal's structure and ground state.", "Few compounds of Pa have been made, so a missing competing phase is likelier than usual.", "Without spin–orbit coupling, the gap in r²SCAN+rVV10 of a compound of Pb, Bi or Po can be far wider than the real one, as it is in PbTe and Bi₂Te₃.", "With spin–orbit coupling a gap in r²SCAN+rVV10 is usually too narrow, so it needn't be nearer the real one than the gap without."], "values": {"sites": {"K1": {"Vzz_1e21_V_per_m2": -1.08, "asymmetry": 0.7, "isotope": "39K", "quadrupole_coupling_size_MHz": 1.58, "highest_NQR_line_MHz": 0.851}, "K2": {"Vzz_1e21_V_per_m2": -0.78, "asymmetry": 0.06, "isotope": "39K", "quadrupole_coupling_size_MHz": 1.13, "highest_NQR_line_MHz": 0.567}, "Pb": {"Vzz_1e21_V_per_m2": -3.73, "asymmetry": 0.16}, "Pa": {"Vzz_1e21_V_per_m2": 4.71, "asymmetry": 0.14, "Vzz_axis": "at 55° to its shortest bond (to Te)"}, "Te1": {"Vzz_1e21_V_per_m2": -10.8, "asymmetry": 0.23}, "Te2": {"Vzz_1e21_V_per_m2": -9.91, "asymmetry": 0.11}}}, "structure": {"cell": {"a": 8.007, "b": 13.85, "c": 8.409, "beta": 108.46}, "sites": [["K", "2a", 0, 0, 0], ["K", "4g", 0, 0.3244, 0], ["Pb", "4h", 0, 0.1648, 0.5], ["Pa", "2d", 0, 0.5, 0.5], ["Te", "4i", 0.2621, 0, 0.7169], ["Te", "8j", 0.2268, 0.3439, 0.7135]], "relaxed_in": "r²SCAN+rVV10", "starting_structure": "a calculated one from the Alexandria database"}, "ground_state": {"method": "r²SCAN+rVV10", "program": "dft", "energy_above_hull_meV_per_atom": 0, "magnetic_order": "none"}, "run_times": {"this_property": ["r²SCAN+rVV10 single point with electric field gradients (12 atoms, 100 k-points, 800 eV cutoff): 2.0 min on 16 vCPUs (Intel Xeon)."]}}